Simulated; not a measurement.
{"property": "adsorption energy", "adsorbate": "Hf(NEtMe)4", "adsorbate_name": "tetrakis(ethylmethylamido)hafnium", "adsorbate_formula": "C12H32HfN4", "surface": "bare bixbyite In₂O₃(111)", "series": ["Adsorption of compounds of Hf on bare bixbyite In₂O₃(111), changing the ligands", "Adsorption of Hf(NEtMe)4 on bare oxides, changing the oxide", "Adsorption of Hf(NEtMe)4 on bixbyite In₂O₃(111), changing how the surface is ended"], "definition": "The energy of the slab with one adsorbate, less those of the relaxed clean slab and the free adsorbate, so that a negative one means binding. It has no zero-point, thermal or spin–orbit term.", "method": "Plane-wave PAW DFT, with a dipole correction and Gaussian smearing of 0.01 eV, extrapolated to none. r²SCAN+rVV10 relaxed the slabs at a cutoff of 570 eV with the Γ point. rev-vdW-DF2, RPBE-D3, HSE06-D3 and ωB97M-V are self-consistent single points on those structures, at 510 eV (570 for ωB97M-V). D3 is the dftd3 library's, with zero damping for RPBE and Becke–Johnson damping for HSE06. The free adsorbate is in a box, at Γ, relaxed from a conformer that the learned potential OrbMol chose. The DFT code's cutoffs are the middle of a smooth edge, and its single points have its search for lower electronic states. The slab's runs have no spin, and that with the adsorbate was tested for a magnetic state.", "slab": "The slab was cut from the bulk crystal, with 3 trilayers, of which the lowest is held. Its back is bare and relaxed. Its cell has 72 O and 48 In, and one adsorbate on one side, which is 0.56 per nm².", "search": "The learned potential PET-MAD with D3 and another learned potential proposed poses from 240 starts and 48 further moves. DFT took a few steps in 10 trials, and went on to relax 3. The search was for the whole molecule, and didn't look for its reactions, whose products may lie much lower. Starts were put in contact, so a barrier may lie between the gas and a structure here.", "known_errors": "Against 25 measured energies of small molecules on bare MgO, TiO₂ and ZnO, r²SCAN+rVV10 passed our check. It missed them by 0.12 eV on average (20% of their mean), always binding too strongly, and changes between like cases by 0.08 eV (23%). The other methods' errors in the energies were 9% in rev-vdW-DF2, 17% in RPBE-D3, 24% in HSE06-D3 and 19% in ωB97M-V. None of those adsorbates had Hf, so this case counts as unchecked. In 76 adsorptions of molecules on silicon and, less often, its oxide and nitride, mostly weak ones, the mean differences from our values corrected to CCSD(T) were 8% (0.05 eV) for r²SCAN+rVV10, 10% for rev-vdW-DF2, 12% for ωB97M-V, 15% for RPBE-D3 and 17% for HSE06-D3. In 70 random cases, two searches that were at least as thorough as this one differed by over 0.05 eV in five (by up to 1.2 eV, or about 50%), and in a sixth only one of them found a minimum with the molecule whole. So a lower structure is missed in a few per cent or more. In 25 cases, 1.3 to 2 times the area moved the energy by 0.02 eV on average (1%), and 0.19 at most. In 27 cases on nine crystalline faces, a slab half as thick again moved it by 0.01 eV on average (1%) and 0.08 at most, but on rutile TiO₂(110) the thickness moved it by up to 0.3 eV (12%).", "adsorption_energy_eV": {"r²SCAN+rVV10": -3.17, "rev-vdW-DF2": -2.41, "RPBE-D3": -2.27, "HSE06-D3": -3.25, "ωB97M-V": -3.32}, "agreement": "The 5 functionals agree on the sign. They span 1.05 eV, or 33% of r²SCAN+rVV10's value.", "log10_of_the_desorption_rate_per_s": {"about": "Only an estimate, which takes the binding energy for the barrier. Its prefactor of 1e16 per second is assumed, and could be off by two or three powers of ten. Each 0.1 eV of error in the energy is about another, and r²SCAN+rVV10 mostly binds too strongly, so the true rate is probably higher, and may lie outside the range. A reaction may come first.", "150 °C": {"r²SCAN+rVV10": -22, "range_over_the_functionals": [-24, -11]}, "300 °C": {"r²SCAN+rVV10": -12, "range_over_the_functionals": [-13, -4]}}, "in_r²SCAN+rVV10": {"geometry": {"about": "A bond here is a distance within 0.4 Å of the sum of two covalent radii, or 0.3 Å with H.", "binding": "Its Hf is bonded to 1 O of the surface; 2 of its N are each bonded to 1 In of the surface.", "bonds_to_the_surface": {"adsorbate Hf (which had bonds to 4 N) to surface O (which had bonds to 3 In)": {"ang": [2.19], "bond_index_ICOBI": [0.46]}, "adsorbate N (which had bonds to 2 C and 1 Hf) to surface In (which had bonds to 5 O)": {"ang": [2.31, 2.33], "bond_index_ICOBI": [0.42, 0.41]}}, "height_of_its_lowest_N_over_the_outermost_O_ang": 1.11, "its_most_changed_bonds_free_and_adsorbed_ang": {"Hf–N": [[2.038, 2.211], [2.047, 2.201], [2.05, 2.097], [2.032, 2.008]], "C–N": [[1.45, 1.49], [1.451, 1.483], [1.451, 1.469], [1.45, 1.464]], "C–H": [[1.104, 1.09], [1.103, 1.091], [1.101, 1.091], [1.095, 1.103]]}, "largest_move_in_the_slab_but_for_H_ang": {"In": 0.23}, "shortest_distance_to_its_periodic_images_ang": 5.28}, "parts_of_the_energy_eV": {"straining_the_slab": 0.64, "straining_the_adsorbate": 1.91, "between_its_periodic_images_without_the_slab": -0.01, "joining_the_two_in_those_shapes": -5.71}, "rVV10's_term_within_the_whole_eV": -1.23, "bader_charges_e": {"net_on_the_adsorbate's_atoms": 0.18, "at_its_closest_bonds_before_and_after": {"adsorbate Hf (which had bonds to 4 N)": [2.41, 2.47], "surface O (which had bonds to 3 In)": [-1.23, -1.33], "adsorbate N (which had bonds to 2 C and 1 Hf)": [-1.27, -1.23], "surface In (which had bonds to 5 O)": [1.9, 1.91]}}, "dipole_of_the_free_adsorbate_debye": 0.35, "shift_of_the_vacuum_level_on_adsorption_eV": -0.74, "other_relaxed_structures": [{"binding": "Its Hf is bonded to 1 O of the surface; 2 of its N are each bonded to 1 In of the surface.", "closest_bonds": ["adsorbate Hf (which had bonds to 4 N) to surface O (which had bonds to 3 In), 2.21 Å", "adsorbate N (which had bonds to 2 C and 1 Hf) to surface In (which had bonds to 5 O), 2.30 Å"], "energy_from_the_same_zero_eV": -3.13}], "structure": {"about": "In Å, from the slab's nearest atom, with z along the outward normal.", "cell_ang": [[14.324, 0.0, 0.0], [-7.162, 12.405, 0.0], [0.0, 0.0, 32.0]], "adsorbate": ["Hf 5.58 -2.81 2.20", "C 9.76 -3.50 1.90", "C 8.27 -3.37 2.15", "N 7.59 -2.21 1.52", "C 8.28 -0.97 1.88", "H 9.97 -3.54 0.83", "H 10.33 -2.67 2.33", "H 10.14 -4.43 2.34", "H 8.12 -3.31 3.24", "H 7.78 -4.30 1.79", "H 7.68 -0.10 1.56", "H 8.43 -0.89 2.96", "H 9.26 -0.88 1.40", "C 5.99 -7.00 3.25", "C 5.93 -5.57 3.78", "N 5.21 -4.64 2.92", "C 3.79 -4.94 2.83", "H 6.46 -7.03 2.27", "H 4.99 -7.44 3.17", "H 6.56 -7.63 3.93", "H 5.47 -5.57 4.78", "H 6.95 -5.20 3.91", "H 3.61 -5.92 2.39", "H 3.30 -4.23 2.15", "H 3.29 -4.87 3.81", "C 7.47 -0.67 5.47", "C 6.29 -0.62 4.49", "N 5.79 -1.93 4.09", "C 5.26 -2.61 5.27", "H 8.26 -1.32 5.10", "H 7.16 -1.05 6.45", "H 7.88 0.33 5.62", "H 5.48 -0.04 4.97", "H 6.59 -0.06 3.61", "H 4.65 -3.47 4.99", "H 4.62 -1.92 5.86", "H 6.04 -2.97 5.94", "C 1.74 -0.54 2.69", "C 2.73 -1.69 2.58", "N 3.90 -1.48 1.68", "C 4.44 -0.13 1.85", "H 0.95 -0.82 3.38", "H 1.24 -0.31 1.74", "H 2.19 0.38 3.07", "H 2.20 -2.58 2.23", "H 3.11 -1.90 3.59", "H 4.43 0.18 2.90", "H 3.89 0.63 1.28", "H 5.48 -0.10 1.51"], "nearest_atoms_of_the_slab": ["O 0.00 0.00 0.00", "O 5.46 -3.37 0.08", "O 7.54 -6.31 0.40", "O 10.70 -4.11 -1.27", "In 3.79 -2.12 -0.54", "In 7.22 -2.27 -0.78", "O 4.03 -6.05 -0.01", "O 2.03 -3.37 -0.07", "In 11.19 -2.05 -0.77", "O 5.61 -0.76 -0.94", "O 9.11 -1.35 -1.13", "In 9.26 -5.60 -0.61", "O 11.27 -0.07 -0.09", "In 1.73 1.17 -0.59", "In 5.71 1.33 -0.93", "In 0.45 -1.99 -0.49", "In 9.57 0.79 -0.96", "O 3.63 1.75 -1.45", "O 5.68 -9.24 0.41", "In 7.46 -8.32 -0.40", "In 2.07 -5.44 -0.49", "O 12.96 -3.04 -0.07", "O 1.99 3.01 0.41", "O 2.26 -0.79 -1.23", "O 7.77 -4.27 -1.40", "O 7.83 1.93 -0.94", "O 11.11 -6.49 0.04", "In 5.93 -5.36 -0.71"]}}, "orbital_levels_from_the_vacuum_eV": {"about": "A thin slab's edges differ from a thick crystal's, and may be those of either face. An empty level within 1.2 eV of the vacuum is left out.", "r²SCAN+rVV10": {"clean_slab_over_the_whole_zone": {"highest_filled": -6.5, "lowest_empty": -5.09}, "free_adsorbate": {"highest_filled": -4.68}, "with_the_adsorbate_on_the_mesh": {"highest_filled": -4.93, "lowest_empty": -4.28, "shares_of_those_on_the_adsorbate": [0.98, 0.04]}}, "HSE06": {"clean_slab_over_the_whole_zone": {"highest_filled": -7.18, "lowest_empty": -4.79}, "free_adsorbate": {"highest_filled": -5.32}, "with_the_adsorbate_on_the_mesh": {"highest_filled": -5.51, "lowest_empty": -4.05, "shares_of_those_on_the_adsorbate": [0.98, 0.03]}}}, "runs_below": "They are those on the slab with its adsorbate, and any that ran out of memory. The references' had like inputs, and are left out with their warnings. The first steps were stopped after six on purpose, which the DFT code can call a failure.", "run_times": ["relaxations with a learned potential, and not DFT (169 atoms): 94 s on one shared H100.", "search for poses with the learned potential PET-MAD-S 1.6.0 and D3 (169 atoms): 1,998 s on 16 vCPUs (Intel Xeon).", "r²SCAN+rVV10 first steps from several poses in the DFT code, 3 runs (169 atoms): 1,025 to 2,229 s each on 8 vCPUs (AMD EPYC, Intel Xeon).", "r²SCAN+rVV10 relaxation, 3 runs (169 atoms): 595 to 623 s each on 8 vCPUs (Intel Xeon).", "r²SCAN+rVV10 single point, 2 runs (169 atoms): 173 to 287 s each on 16 vCPUs (AMD EPYC).", "rev-vdW-DF2 and RPBE single points (169 atoms): 378 s on 8 vCPUs (Intel Xeon).", "HSE06 single point (169 atoms): 850 s on 8 vCPUs (AMD EPYC).", "run in the DFT code that needed more memory: 997 s on 8 vCPUs (Intel Xeon).", "ωB97M-V single point (169 atoms): 2,465 s on 16 vCPUs (Intel Xeon)."]}